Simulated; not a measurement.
{"formula": "Hg(NO3)(OH)", "space_group": "P2_1/c", "property": "point defect", "of": {"defect": "S on O's site", "site": ["O", "4e", 0.1095, 0.6305, 0.9024]}, "method": {"name": "r²SCAN+rVV10 supercell at one k-point, searched from several starting structures in PBEsol, corrected for its size, and set against HSE06's band edges", "program": "VASP 6.6.1, with our DFT code for the band edges and the permittivity, and pydefect 0.10.1 for the correction"}, "notes": ["Charges from +2 to −2 were calculated, in a supercell of 84 atoms whose images lie 9.7 Å apart. There, at one mean-value k-point, away from Γ, VASP relaxed 17 defect structures with PBEsol, and then, with r²SCAN+rVV10, the best at each charge that the defect held. A relaxation stops, often at its first step in the second functional, once it is predicted to gain under 4 meV more in the first or 8 meV in the second, and that gain is counted. One that runs out of steps may have up to 50 meV left. The size correction (after Kumagai and Oba) uses a static permittivity of 6.5 to 9.4 by axis. Of three sites it is on the one that is lowest at a charge of 0, by 0.33 and 0.53 eV in PBEsol. Its other charges were started only there, and on another site its levels may differ. Of the four sites that O has, only three were calculated.", "An electron that might trap itself beside it wasn't sought. Only the nearest neighbours are listed, so longer bonds may be left out.", "The remaining notes are on the crystal's structure and ground state.", "The gap in r²SCAN+rVV10 is typically 20 to 30% too narrow, by our tests."], "caution": "Some of these results are doubtful; see the notes after them.", "structure": {"cell": {"a": 6.517, "b": 7.163, "c": 7.621, "beta": 114.42}, "sites": [["Hg", "4e", 0.004, 0.1311, 0.2725], ["N", "4e", 0.4135, 0.159, 0.0811], ["H", "4e", 0.2754, 0.6358, 0.9502], ["O", "4e", 0.1095, 0.6305, 0.9024], ["O", "4e", 0.213, 0.1049, 0.0384], ["O", "4e", 0.4266, 0.5722, 0.2977], ["O", "4e", 0.4434, 0.2005, 0.4961]], "relaxed_in": "r²SCAN+rVV10", "starting_structure": "a calculated one from the Materials Project"}, "values": {"stable_charges": null, "transition_levels": null, "formation_energy_with_fermi_level_at_valence_band_top_eV": null, "formation_energy_with_fermi_level_in_mid_gap_eV": null}, "ground_state": {"method": "r²SCAN+rVV10", "program": "our DFT code", "energy_above_hull_meV_per_atom": 0, "magnetic_order": "none"}, "notes_on_the_results": {"notes": ["The band edges are HSE06's, by our DFT code, 3.8 eV apart. Aligned by the mean electrostatic potential, HSE06's valence-band top lies 0.87 eV below r²SCAN+rVV10's, and its conduction-band bottom 0.54 eV above r²SCAN+rVV10's, whose gap is 2.37 eV with the supercell's settings. These values leave out spin–orbit coupling, which narrows the ground state's gap by 0.03 eV. Unless it is said below, a deep level stays put while those edges move, so its depth changes by that edge's shift.", "The defect's levels aren't settled, since at a charge of +1 a run didn't finish or didn't settle.", "The study goes on without counting those runs of the defect, so none of the numbers below is settled. As the Fermi level rises through the gap, the defect's charge goes from +1 to 0. (+1/0) lies 0.99 eV above the valence-band top and 2.79 eV below the conduction-band bottom: its hole traps itself on and around one O (one with 1 N neighbour). That comes from the closed shell's own orbital, counted from the band edge, which avoids the self-interaction that spreads such a carrier. This level moves with that edge, so HSE06's shift is no part of its depth. This study doesn't try the perfect crystal, which may trap a hole as deeply by itself.", "At a charge of 0, it has 1 H at 1.84 Å and 2 Hg at 2.33 Å, where O had 1 H at 0.99 Å and 2 Hg at 2.10 Å, and one H atom has moved 1.0 Å away from the defect's site. At a charge of +1 the defect has the trapped hole. 43% of its orbital is on one O, with 55% in all on two more O nearby. The first O's bond to N, of 1.24 Å, hardly changes.", "Formation energy, not settled: 7.55 eV with the Fermi level in mid-gap (6.55 eV at the valence-band top and 7.55 eV at the conduction-band bottom), with chemical potentials, counted from the elements at 0 K, of −6.18 eV for S and −0.16 eV for O, in equilibrium with N₂ gas at 1000 K and 1 bar, solid H₂O from the Materials Project, solid HgO from the Materials Project and solid Hg₃O₂(SO₄) from the Materials Project. By these energies the crystal can't form from H₂, N₂ and O₂ at 1000 K and 1 bar (−0.71 eV for H, −1.03 eV for N and −1.10 eV for O), so the growth that needs the least of those gases is taken, whether or not it is the best.", "At a charge of +1 the defect can capture an electron from the conduction-band bottom, which frees 2.79 eV. Its luminescence isn't settled, since its levels aren't, so these numbers are only for information. The atoms then move, by 8.7 amu^½ Å in mass-weighted distance, and give 1.09 eV to phonons, so the emission peaks at 1.70 eV. Of that relaxation, 0.33 eV is the correction for the cell's size, mostly for the ions' polarisation beyond it. The motion and its forces are only those within the cell. By the forces that set off that motion, the phonons' mean energy is 73 meV, and so the Huang–Rhys factor is 15. That makes the band 0.66 eV wide at half its height in the cold, and 0.71 eV at 300 K. The two states' parabolas cross 0.66 eV up, which is the classical barrier to capture without light. Any error in HSE06's gap passes into these energies.", "At a charge of +1 at least one starting structure didn't settle, or rearranged the whole cell, and is left out."], "on_the_method": {"known_error": "This sort of defect wasn't checked systematically, but donors' levels deeper than 0.1 eV were 0.4 eV from measured ones on average, and anion vacancies' 0.6 eV; formation energies were 0.5 eV off for Schottky and Frenkel pairs, nearly all in halides, and a like calculation of neutral oxygen vacancies was 0.8 eV off."}}, "run_times": {"this_property": ["Our DFT code, r²SCAN single point (28 atoms, 36 k-points): 7 s on 4 vCPUs (AMD EPYC 9R45).", "Our DFT code, r²SCAN single point (28 atoms, 120 k-points): 10 s on 16 vCPUs (AMD EPYC).", "Our DFT code, r²SCAN single point with band energies, 2 runs (28 atoms, 36 k-points): 8 s (bands at 16 k-points) and 14 s (bands at 92 k-points) on 16 vCPUs (AMD EPYC).", "Our DFT code, HSE06 single point with band energies (28 atoms, 36 k-points, bands at 1 k-point): 3.2 min on 16 vCPUs (Intel Xeon).", "Our DFT code, r²SCAN single point with band energies (28 atoms, 60 k-points, bands at 4 k-points): 12 s on 16 vCPUs (Intel Xeon).", "Our DFT code, r²SCAN DFPT Γ-point phonons, permittivity and Born charges with their ground state (28 atoms, 48 k-points, further k-points of its own for the field's response): 1.9 min on 16 vCPUs (Intel Xeon).", "pydefect, finite-size charge corrections, 24 runs: 2 to 5 s each on 4 vCPUs, summing to 69 s.", "Its runs, timed or not, include those on the perfect crystal, and any on an element, but not those behind its hull of competing phases."]}}